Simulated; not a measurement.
{"formula": "Fe2IrPt2", "space_group": "Immm", "property": "magnetic moments under pressure", "method": {"name": "r²SCAN, from cells of slightly less and more volume with the shape and atoms relaxed, at 0 K", "program": "dft", "known_error": "In our tests of r²SCAN on three strongly magnetic metals, the net moment's fall with pressure was within 12% of the measured one in two of them, but three times too small in YFe₂, and in 29 crystals whose d ln m/d ln V was 1 or more, another meta-GGA found no magnetic order in half, and typically differed by a factor of two in the rest."}, "notes": ["The values leave out spin–orbit coupling.", "The remaining notes are on the crystal's structure and ground state.", "r²SCAN puts the magnetic metals Cr, Fe and Co too low in energy beside many of their compounds, so one that has been made can seem unstable, most of all where that element is among its competing phases.", "r²SCAN can give a metal moments that are too large, or that the real one lacks, and can choose the wrong order."], "caution": "Some of these results are doubtful; see the notes after them.", "structure": {"cell": {"a": 2.786, "b": 3.558, "c": 14.169}, "sites": [["Fe", "4i", 0, 0, 0.4027], ["Ir", "2a", 0, 0, 0], ["Pt", "4i", 0, 0, 0.1918]], "relaxed_in": "r²SCAN", "starting_structure": "a calculated one from the Alexandria database"}, "values": {"log_moment_slope_with_log_volume": 0.62, "hydrostatic_bulk_modulus_GPa": 225}, "ground_state": {"method": "r²SCAN", "program": "dft", "energy_above_hull_meV_per_atom": 56, "magnetic_order": "antiferromagnetic"}, "notes_on_the_results": {"notes": ["With 2% less and more volume (steps of 0.02 in ln V), and the shape and atoms relaxed, in the same magnetic order, the pressure changes by +4.67 and −4.33 GPa, which is a bulk modulus of 225 GPa. Each 1% of volume changes a by 0.48%, b by 0.13% and c by 0.40%.", "The integral of the spin density's size, which is 1.54 μB per atom, changes by −1.33% when squeezed and by +1.15% when stretched, so d ln m/d ln V is 0.62.", "Its elastic constants didn't settle whether the structure is mechanically stable, and these results are for it with its symmetry kept."]}, "run_times": {"this_property": ["r²SCAN relaxation in a fixed cell, 8 runs (10 atoms, 630 k-points, spin-polarised): from 34 s (2 steps) to 89 s (4 steps) on 16 vCPUs (Intel Xeon), summing to 7.0 min."]}}